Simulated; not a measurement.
{"material": "amorphous SiO₂/largely crystalline HfO₂ with an oxide layer of 50% Sr and 50% Zr", "family": "dipole layers between amorphous silica and largely crystalline hafnia", "design": {"dopant": "Zr", "codopant": "Sr", "share": 50}, "added_cations_1e14_per_cm2": {"Sr": 3.63, "Zr": 3.63}, "method": "Learned potentials made this structure. NEP89 quenched the two films, and PET-MAD relaxed them, and then, with every mass set to 25 u, melted the middle of the stack at 5000 K, held it at 3200 K for 4.5 ps, cooled it to 1400 K in 9 ps and then to 100 K, and relaxed it. r²SCAN at 500 eV (PAW, Γ point, dipole correction) then relaxed it for up to 12 steps, towards 0.12 eV/Å. Atoms tagged 0 stayed where the potentials put them, and those tagged 2 moved as one body. The undoped stacks' and crystalline oxides' values were calculated beforehand in the DFT code, with the same PAW files. A threshold shift is the vacuum step of a blank, which is the same stack with a layer of HfO₂, less this stack's.", "check_against_measurements": "This method missed its check: for six elements, differences between mean shifts were 0.32 V off, where 0.25 was allowed and predicting no change gives 0.44. That supports a large change's direction, and not its size. The other quantities are unchecked. Measured with Sr alone, in other stacks: the most negative of five caps of unknown dose (Kirsch et al., Applied Physics Letters, 2008), whose shifts were 0.25 to 0.6 V in size (Sivasubramani et al., VLSI Symposium 2007). No measured shift was compared for Zr.", "limits": "There is no silicon channel, gate metal or fixed charge, and the layer was put at the interface by hand. The potentials have no explicit long-range electrostatics. PET-MAD's energies favour large dipoles more than r²SCAN's do, so it probably exaggerates differences between layers. The slab's free faces can set its gap. The melt's height is fixed by an assumed volume for each oxide, which the added thickness mostly repeats.", "note": "This is one small glass. Its step scatters from glass to glass by 0.6 to 1.2 V, depending on the layer, so only the mean of many is a prediction. A state's shares are as the DFT code divides it among the atoms, and another division would give other shares.", "zero_of_the_shifts": "The blank only adds HfO₂ to HfO₂, which should shift nothing, yet its vacuum step lies 0.26 ± 0.05 V from that of the stack with no layer, for an unknown cause. So the zero of these shifts is unsure by about that much, and those from the blank were mostly more negative than the measured ones.", "threshold_shift_of_all_cells_V": {"mean": -0.602, "standard_error": 0.078, "cells": 128, "mean_from_the_stack_with_no_layer": -0.338}, "r2SCAN": {"vacuum_step_hafnia_less_silica_eV": -0.666, "slab_gap_eV": 4.273, "highest_filled_state_shares": {"O": 0.95, "Si": 0.02, "Hf": 0.02, "Sr": 0.01, "Zr": 0.01}, "lowest_empty_state_shares": {"O": 0.43, "Si": 0.03, "Hf": 0.22, "Sr": 0.03, "Zr": 0.3}, "threshold_shift_V": -0.716, "largest_force_left_eV_per_angstrom": 0.091, "dopants": {"Sr": {"effective_coordination_number": 4.81, "oxygen_bond_angstrom": 2.495, "share_of_its_oxygens_on_Si": 0.78, "share_of_its_oxygens_on_Hf": 0.39}, "Zr": {"effective_coordination_number": 5.62, "oxygen_bond_angstrom": 2.117, "share_of_its_oxygens_on_Si": 0.16, "share_of_its_oxygens_on_Hf": 0.79}}, "Si_O_Si_bridges": 42, "oxygens_on_one_Si": 12, "O_O_bonds": 0}, "structure_from_the_learned_potentials": {"cell_angstrom": [10.5, 10.5, 29.0], "elements": "O O O O O O O O Si O Si O O O Si O Si O O Si O Si O O Si Si Si O O O Si O O O Si O Si O O O Si O O O O O O O O Si Si Si Si O Si O O O O Si O O Si O Si O Si O O O Si Si Hf O O Hf Hf O O O O Hf O O O O O Hf O Hf O O O O Hf O O Hf O Hf O Hf O O O O O O Hf O O O O Hf Hf Hf O Hf O O Hf O O O Hf O Hf O O O Hf Hf O O Hf O Hf O O O Hf O Hf O O O Sr O O O O O O Zr Zr Sr Sr Zr O O O Zr O Sr", "tags": "00101010110110110010100000011110010101010110100010100010111100111010101121212222121221211112112121121212221122221211212211212212212211211112121111111111111111111111", "positions_angstrom": [[5.346, 7.885, 5.401], [6.791, 5.822, 5.802], [6.798, 10.182, 10.587], [0.037, 2.566, 6.617], [6.883, 7.694, 20.242], [3.437, 4.273, 8.036], [8.376, 5.031, 14.638], [1.665, 0.792, 5.649], [4.214, 7.223, 11.154], [7.285, 2.091, 10.19], [1.586, 2.216, 6.411], [7.379, 4.719, 9.966], [0.309, 8.377, 11.24], [2.336, 8.826, 7.148], [7.789, 0.649, 9.508], [1.591, 3.412, 9.695], [7.77, 0.373, 6.25], [4.191, 5.452, 5.778], [8.098, 3.568, 12.321], [1.474, 7.513, 7.624], [5.703, 3.541, 11.724], [8.383, 5.905, 6.071], [7.542, 0.557, 7.846], [5.347, 9.317, 7.598], [9.937, 8.491, 5.861], [5.214, 8.133, 8.712], [2.143, 9.734, 5.787], [0.141, 3.434, 11.812], [5.547, 7.92, 11.811], [4.041, 8.093, 9.767], [9.662, 8.628, 12.401], [5.153, 6.782, 7.797], [8.458, 3.424, 7.937], [3.058, 3.536, 12.254], [2.932, 2.97, 8.851], [2.749, 7.575, 11.761], [5.375, 6.476, 6.2], [8.218, 8.201, 11.741], [8.534, 5.994, 7.697], [4.261, 5.577, 10.962], [9.028, 3.075, 6.439], [3.997, 1.622, 13.885], [9.938, 4.882, 9.56], [8.937, 9.77, 5.951], [1.1, 5.735, 11.277], [9.098, 7.178, 5.325], [3.725, 9.862, 5.346], [1.899, 6.135, 6.844], [9.294, 0.356, 9.799], [8.52, 4.809, 8.807], [6.855, 8.567, 10.971], [2.922, 4.879, 6.605], [5.168, 9.394, 5.969], [10.449, 7.977, 7.316], [10.229, 7.995, 15.179], [0.84, 8.941, 5.082], [6.641, 7.927, 9.493], [6.997, 2.646, 14.519], [6.751, 4.168, 16.721], [2.719, 2.52, 13.548], [6.382, 10.398, 5.536], [2.355, 1.893, 7.798], [1.412, 7.271, 10.836], [4.072, 2.832, 9.977], [7.167, 3.482, 11.004], [8.192, 1.866, 5.742], [4.224, 3.944, 11.224], [2.261, 3.598, 5.814], [1.602, 7.282, 9.226], [8.988, 4.465, 5.587], [0.553, 4.332, 10.595], [8.217, 3.549, 13.954], [3.983, 2.401, 23.492], [8.678, 7.888, 15.721], [2.694, 4.154, 23.862], [5.585, 7.659, 18.558], [1.317, 4.153, 22.393], [0.195, 9.403, 22.096], [7.975, 5.896, 21.902], [7.969, 9.398, 21.901], [0.417, 9.41, 15.089], [3.979, 9.401, 23.493], [6.921, 2.296, 18.416], [5.448, 5.902, 22.095], [5.133, 7.651, 23.914], [6.853, 4.144, 20.224], [2.721, 9.401, 21.91], [5.612, 4.189, 18.574], [6.911, 5.975, 18.436], [0.332, 4.122, 18.587], [9.398, 0.672, 19.866], [7.939, 7.65, 23.854], [6.879, 0.604, 20.279], [4.107, 7.647, 20.018], [1.316, 7.654, 22.394], [9.704, 10.173, 12.862], [2.688, 0.651, 23.864], [2.979, 9.386, 19.76], [6.498, 9.544, 14.203], [3.985, 5.901, 23.49], [0.882, 1.072, 16.381], [6.568, 4.153, 22.388], [9.704, 9.374, 18.124], [10.38, 7.654, 23.918], [5.135, 4.152, 23.915], [2.691, 7.654, 23.866], [1.7, 9.341, 18.173], [1.557, 4.137, 20.283], [9.228, 9.401, 23.485], [2.725, 5.905, 21.909], [0.197, 2.404, 22.096], [5.444, 9.403, 22.098], [4.442, 2.423, 18.227], [9.23, 2.402, 23.486], [5.611, 0.599, 18.656], [10.439, 0.785, 14.669], [5.131, 0.652, 23.917], [2.994, 2.427, 19.819], [7.938, 0.654, 23.85], [10.378, 0.652, 23.914], [0.465, 7.666, 18.276], [6.311, 7.475, 16.531], [7.941, 4.155, 23.863], [9.354, 5.635, 17.867], [6.561, 0.653, 22.385], [7.972, 2.41, 21.902], [8.351, 9.361, 19.75], [0.2, 5.904, 22.101], [10.382, 4.151, 23.916], [1.576, 0.64, 20.124], [1.314, 0.653, 22.392], [9.229, 5.9, 23.488], [6.975, 9.418, 18.282], [9.465, 2.513, 17.966], [6.564, 7.653, 22.384], [1.66, 2.562, 18.29], [2.98, 5.902, 19.775], [4.095, 4.155, 20.052], [1.59, 7.665, 20.153], [2.723, 2.399, 21.91], [8.309, 5.885, 19.833], [5.445, 2.403, 22.097], [8.32, 2.37, 19.834], [9.434, 4.139, 20.05], [9.449, 7.544, 19.775], [0.554, 7.066, 16.195], [0.466, 1.088, 11.157], [1.507, 5.8, 18.343], [10.078, 7.512, 13.572], [6.107, 0.766, 16.564], [4.097, 0.66, 20.041], [2.302, 3.496, 14.76], [8.627, 0.48, 15.775], [7.744, 5.964, 16.454], [7.625, 2.144, 16.444], [3.234, 1.752, 16.246], [6.035, 0.964, 12.989], [7.158, 9.389, 15.909], [1.456, 1.459, 13.365], [4.434, 5.878, 18.244], [4.451, 9.417, 18.223], [0.394, 0.592, 18.295], [9.544, 2.751, 14.483], [0.546, 4.886, 13.905]]}, "structure_after_r2SCAN": {"cell_angstrom": [10.5, 10.5, 29.0], "elements": "O O O O O O O O Si O Si O O O Si O Si O O Si O Si O O Si Si Si O O O Si O O O Si O Si O O O Si O O O O O O O O Si Si Si Si O Si O O O O Si O O Si O Si O Si O O O Si Si Hf O O Hf Hf O O O O Hf O O O O O Hf O Hf O O O O Hf O O Hf O Hf O Hf O O O O O O Hf O O O O Hf Hf Hf O Hf O O Hf O O O Hf O Hf O O O Hf Hf O O Hf O Hf O O O Hf O Hf O O O Sr O O O O O O Zr Zr Sr Sr Zr O O O Zr O Sr", "tags": "00101010110110110010100000011110010101010110100010100010111100111010101121212222121221211112112121121212221122221211212211212212212211211112121111111111111111111111", "positions_angstrom": [[5.346, 7.885, 5.401], [6.791, 5.822, 5.802], [6.811, 10.136, 10.572], [0.037, 2.566, 6.617], [7.142, 7.498, 20.069], [3.437, 4.273, 8.036], [8.499, 4.922, 14.462], [1.665, 0.792, 5.649], [4.238, 7.193, 11.14], [7.196, 2.056, 10.122], [1.586, 2.216, 6.411], [7.36, 4.7, 9.942], [0.346, 8.358, 11.14], [2.336, 8.826, 7.148], [7.767, 0.624, 9.498], [1.582, 3.412, 9.673], [7.77, 0.373, 6.25], [4.191, 5.452, 5.778], [8.15, 3.413, 12.211], [1.474, 7.513, 7.624], [5.714, 3.537, 11.717], [8.383, 5.905, 6.071], [7.542, 0.557, 7.846], [5.347, 9.317, 7.598], [9.937, 8.491, 5.861], [5.214, 8.133, 8.712], [2.143, 9.734, 5.787], [0.176, 3.421, 11.819], [5.591, 7.852, 11.781], [4.057, 8.113, 9.778], [9.706, 8.564, 12.308], [5.153, 6.782, 7.797], [8.458, 3.424, 7.937], [3.072, 3.535, 12.246], [2.932, 2.97, 8.851], [2.779, 7.545, 11.755], [5.375, 6.476, 6.2], [8.268, 8.131, 11.651], [8.534, 5.994, 7.697], [4.27, 5.555, 10.919], [9.028, 3.075, 6.439], [4.054, 1.541, 13.747], [9.928, 4.874, 9.576], [8.937, 9.77, 5.951], [1.143, 5.713, 11.25], [9.098, 7.178, 5.325], [3.725, 9.862, 5.346], [1.899, 6.135, 6.844], [9.276, 0.37, 9.788], [8.52, 4.809, 8.807], [6.884, 8.517, 10.945], [2.922, 4.879, 6.605], [5.168, 9.394, 5.969], [10.449, 7.977, 7.316], [10.361, 7.86, 15.04], [0.84, 8.941, 5.082], [6.653, 7.91, 9.458], [7.089, 2.523, 14.403], [6.962, 3.987, 16.58], [2.756, 2.435, 13.48], [6.382, 10.398, 5.536], [2.355, 1.893, 7.798], [1.456, 7.242, 10.813], [4.07, 2.813, 9.972], [7.15, 3.439, 10.952], [8.192, 1.866, 5.742], [4.236, 3.93, 11.214], [2.261, 3.598, 5.814], [1.656, 7.251, 9.205], [8.988, 4.465, 5.587], [0.558, 4.322, 10.597], [8.315, 3.42, 13.837], [4.264, 2.189, 23.318], [8.832, 7.755, 15.623], [2.975, 3.942, 23.688], [5.801, 7.458, 18.404], [1.599, 3.941, 22.218], [0.477, 9.191, 21.921], [8.256, 5.684, 21.727], [8.251, 9.186, 21.726], [0.58, 9.257, 14.942], [4.261, 9.189, 23.318], [7.136, 2.09, 18.255], [5.73, 5.69, 21.92], [5.415, 7.439, 23.739], [7.12, 3.938, 20.039], [3.003, 9.189, 21.735], [5.836, 3.988, 18.421], [7.121, 5.794, 18.276], [0.56, 3.914, 18.412], [9.645, 0.471, 19.698], [8.221, 7.438, 23.679], [7.139, 0.39, 20.101], [4.346, 7.437, 19.855], [1.598, 7.442, 22.219], [9.752, 10.102, 12.785], [2.97, 0.439, 23.689], [3.22, 9.184, 19.589], [6.658, 9.406, 14.014], [4.267, 5.689, 23.316], [1.059, 0.879, 16.241], [6.85, 3.94, 22.213], [9.937, 9.167, 17.96], [10.661, 7.442, 23.743], [5.417, 3.94, 23.74], [2.973, 7.442, 23.691], [1.935, 9.14, 17.998], [1.822, 3.942, 20.096], [9.509, 9.189, 23.31], [3.006, 5.693, 21.734], [0.479, 2.191, 21.922], [5.725, 9.191, 21.923], [4.659, 2.227, 18.062], [9.511, 2.19, 23.311], [5.841, 0.397, 18.5], [10.551, 0.632, 14.573], [5.413, 0.44, 23.742], [3.236, 2.226, 19.65], [8.22, 0.442, 23.675], [10.66, 0.44, 23.739], [0.701, 7.478, 18.11], [6.461, 7.29, 16.362], [8.222, 3.942, 23.688], [9.548, 5.391, 17.674], [6.842, 0.441, 22.21], [8.253, 2.198, 21.727], [8.584, 9.154, 19.574], [0.482, 5.692, 21.926], [10.664, 3.938, 23.741], [1.834, 0.424, 19.965], [1.596, 0.441, 22.217], [9.511, 5.688, 23.313], [7.199, 9.218, 18.107], [9.674, 2.325, 17.802], [6.845, 7.441, 22.209], [1.872, 2.336, 18.144], [3.208, 5.691, 19.593], [4.351, 3.953, 19.895], [1.837, 7.461, 19.972], [3.005, 2.187, 21.736], [8.549, 5.672, 19.654], [5.727, 2.191, 21.922], [8.563, 2.173, 19.655], [9.695, 3.938, 19.893], [9.698, 7.322, 19.583], [0.703, 6.862, 15.977], [0.496, 1.081, 11.074], [1.715, 5.603, 18.157], [10.144, 7.419, 13.431], [6.269, 0.582, 16.396], [4.347, 0.459, 19.881], [2.356, 3.343, 14.743], [8.771, 0.286, 15.643], [7.918, 5.803, 16.304], [7.809, 1.977, 16.288], [3.412, 1.527, 16.112], [6.101, 0.877, 12.904], [7.262, 9.217, 15.748], [1.516, 1.372, 13.238], [4.646, 5.668, 18.073], [4.674, 9.217, 18.058], [0.624, 0.38, 18.162], [9.602, 2.611, 14.452], [0.674, 4.843, 13.92]]}, "run_times": ["melt and quench of 2 cells with the learned potential PET-MAD, 64 runs (164 atoms): 3,184 to 4,962 s each on 4 vCPUs (AMD EPYC, Intel Xeon).", "r²SCAN relaxation, 128 runs (164 atoms): 120 to 1,260 s each on 16 vCPUs (AMD EPYC, Intel Xeon).", "HSE06 single point, 4 runs (164 atoms): 461 to 1,024 s each on 16 vCPUs (AMD EPYC, Intel Xeon)."]}